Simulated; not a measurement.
{"material": "Hf0.5Zr0.5O2 with La on 12.5% of the cation sites, Ti on 6.25% of the cation sites and compensating vacancies on 3.12% of the O sites, stress-free", "wanted": "its permittivity, stiffness and piezoelectric constants", "series": ["Hf0.5Zr0.5O2 with 4 X on cation sites, 2 Ti on cation sites and 2 anion vacancies, in a cell of 32 formula units, stress-free: the element X changes", "Hf0.5Zr0.5O2 with 4 La on cation sites, 2 X on cation sites and 2 anion vacancies, in a cell of 32 formula units, stress-free: the element X changes", "Hf0.5Zr0.5O2 with 2n La on cation sites, n Ti on cation sites and n anion vacancies, in a cell of 32 formula units, stress-free: the number n changes", "Fluorite oxides with 4 La on cation sites, 2 Ti on cation sites and 2 anion vacancies, in a cell of 32 formula units, stress-free: the host changes"], "method": "Plane-wave PAW DFT in our DFT code, at 0 K, in a neutral periodic cell of 32 formula units, Hf13Zr13La4Ti2O62, with a smooth cutoff centred at 570 eV (510 in HSE06). Structures were searched with the learned potential PET-MAD, and relaxed on the forces of r²SCAN+rVV10. The cations are in one fixed quasi-random arrangement. Vacancies and guest anions are on the lowest sites that a search of each stress-free phase found. The search for the tetragonal phase leans against forms in which Hf and Zr lose their eighth bond, so such a form can lie lower. The cell's edges are relaxed and its angles held, but for the monoclinic one. Values in r²SCAN, PBEsol, LDA and HSE06 are each relaxed again in that functional, on its own lattice. Gaps are between the last filled and the first empty level on four k-points that include Γ, after a search for lower electronic states. Optical permittivities and Born charges are by perturbation theory, on k-points that our DFT code refines. The ions' harmonic response, the stiffness and the Berry phases are by finite differences on the k-point (¼, ¼, ¼), and in HSE06 on those four points.", "definitions": "Permittivities are relative and at fixed strain, stiffnesses are at fixed field, and piezoelectric constants are the proper ones. All are those of one domain, with no part from moving walls, hopping defects or a change of phase. Axes 1, 2 and 3 are x, y and z, which lie along or near each cell's a, b and c. In the polar phase a is the long axis, and c points along the polarisation as counted from the fluorite structure. The tetragonal phase has a cell like the fluorite's, and its fourfold axis is that of its largest shift, which is usually a. d33f is along c, with the plane across it clamped. A mean is a third of the trace. The effective polar frequency is that at which one vibration with all the Born charges' strength would give the ions' part of the permittivity. The shifts are means along axis 3, for a field or a strain along it, and linearity is tested only there. Coordinations are Hoppe's effective ones.", "known_errors": ["Mean errors of r²SCAN+rVV10 against measurements at room temperature, with marks that were set beforehand: monoclinic and polar fluorites' static permittivity, 17% on 4 values (mark 25%); bulk yttria-stabilised zirconia's static permittivity, 21% on 4 values (mark 20%) and 44% on 1 change with doping, which misses; doped tetragonal and cubic films' static permittivity, 41% on 6 values (mark 25%), which misses; yttria-stabilised zirconia's optical permittivity, 9% on 1 value (mark 10%).", "For HfO2 and its alloys alone, the sizes were off by these amounts: static permittivity −31 to +145% (8 values).", "For ZrO2 and its alloys alone, the sizes were off by these amounts: static permittivity −11 to +27% (6 values); optical permittivity +9% (1 value).", "Laboratories differ by up to about half on these permittivities. Stiffnesses, piezoelectric constants, strained films and uncompensated vacancies weren't checked against measurements.", "Against denser k-meshes, in one or two doped cells, the semilocal permittivities, stiffnesses and e33 moved by 0.2% at most, and the shears' e by under 2%, but the one k-point splits tetragonal HfO2's two equal principal values by up to 6%.", "In 16 polar cells VASP, along our DFT code's patterns of shifts, differed on average by 2.9% in the ions' part of ε33, 3.7% in e33 and 0.6% in C33.", "In 3 doped hafnias, the standard deviation between two or three quasi-random arrangements was 0 to 2% in the monoclinic phase's mean static permittivity, 1 to 5% in the polar one's, 18 to 39% in the tetragonal one's and 7 to 43% in e33.", "In 5 doped zirconias, the standard deviation between two or three quasi-random arrangements was 0 to 1% in the monoclinic phase's mean static permittivity, 1 to 10% in the polar one's, 2 to 7% in the tetragonal one's and 3 to 32% in e33."], "doubts": ["Some of these results are doubtful; see the notes after them."], "phases": {"polar orthorhombic (Pca2₁)": {"mean_static_permittivity": {"r²SCAN+rVV10": 26.1, "r²SCAN": 26.1, "PBEsol": 27.3, "LDA": 26.3, "HSE06": 25.0}, "static_permittivity_11_22_33": {"r²SCAN+rVV10": [22.2, 25.5, 30.6], "r²SCAN": [22.7, 26.1, 29.7], "PBEsol": [23.5, 27.0, 31.3], "LDA": [22.4, 26.2, 30.1], "HSE06": [21.8, 25.1, 28.1]}, "mean_optical_permittivity": {"r²SCAN+rVV10": 4.86, "r²SCAN": 4.83, "PBEsol": 5.29, "LDA": 5.32, "HSE06": 4.49}, "e33_C_per_m2": {"r²SCAN+rVV10": -0.05, "r²SCAN": -0.29, "PBEsol": -0.02, "LDA": 0.13, "HSE06": -0.46}, "e31_C_per_m2": {"r²SCAN+rVV10": 0.54, "r²SCAN": -0.3, "PBEsol": 0.55, "LDA": 1.09, "HSE06": -0.66}, "e32_C_per_m2": {"r²SCAN+rVV10": -0.4, "r²SCAN": -0.54, "PBEsol": -0.37, "LDA": 0.3, "HSE06": -0.61}, "e15_C_per_m2": {"r²SCAN+rVV10": 0.22, "r²SCAN": 0.11, "PBEsol": 0.23, "LDA": 0.35, "HSE06": 0.07}, "e24_C_per_m2": {"r²SCAN+rVV10": 0.83, "r²SCAN": 0.76, "PBEsol": 0.81, "LDA": 0.95, "HSE06": 0.68}, "d33_pm_per_V": {"r²SCAN+rVV10": -0.1, "r²SCAN": -0.3, "PBEsol": 0.0, "LDA": -0.6, "HSE06": -0.6}, "d31_pm_per_V": {"r²SCAN+rVV10": 3.0, "r²SCAN": -0.3, "PBEsol": 3.1, "LDA": 4.4, "HSE06": -1.7}, "d32_pm_per_V": {"r²SCAN+rVV10": -2.2, "r²SCAN": -1.3, "PBEsol": -2.3, "LDA": -0.2, "HSE06": -0.9}, "d15_pm_per_V": {"r²SCAN+rVV10": 4.2, "r²SCAN": 2.1, "PBEsol": 4.8, "LDA": 6.6, "HSE06": 1.4}, "d24_pm_per_V": {"r²SCAN+rVV10": 13.6, "r²SCAN": 12.3, "PBEsol": 13.7, "LDA": 16.5, "HSE06": 10.8}, "d33f_pm_per_V": {"r²SCAN+rVV10": -0.17, "r²SCAN": -0.9, "PBEsol": -0.04, "LDA": 0.45, "HSE06": -1.41}, "C11_C22_C33_GPa": {"r²SCAN+rVV10": [280, 349, 339], "r²SCAN": [282, 342, 339], "PBEsol": [267, 335, 326], "LDA": [283, 353, 345], "HSE06": [282, 345, 346]}, "C23_C13_C12_GPa": {"r²SCAN+rVV10": [125, 87, 127], "r²SCAN": [122, 89, 122], "PBEsol": [121, 84, 121], "LDA": [121, 90, 113], "HSE06": [121, 87, 119]}, "C44_C55_C66_GPa": {"r²SCAN+rVV10": [64, 56, 83], "r²SCAN": [63, 54, 80], "PBEsol": [60, 50, 77], "LDA": [62, 55, 79], "HSE06": [65, 53, 80]}, "Hill_bulk_and_shear_moduli_GPa": {"r²SCAN+rVV10": [181, 79], "r²SCAN": [180, 78], "PBEsol": [174, 74], "LDA": [179, 79], "HSE06": [179, 79]}, "gap_eV": {"r²SCAN+rVV10": 3.15, "r²SCAN": 3.14, "PBEsol": 2.77, "LDA": 2.77, "HSE06": 4.49}, "lattice_constants_A": {"r²SCAN+rVV10": [5.273, 5.128, 5.145], "r²SCAN": [5.295, 5.14, 5.161], "PBEsol": [5.262, 5.122, 5.137], "LDA": [5.196, 5.086, 5.093], "HSE06": [5.291, 5.131, 5.154]}, "what_explains_them_in_r²SCAN+rVV10": {"volume_per_cation_site_A3": 34.78, "density_g_per_cm3": 7.683, "by_element": {"La": {"coordination": 6.9, "bond_A": 2.415, "bader_charge_e": 2.15, "mean_born_charge_e": 4.31, "shift_against_O_pm_per_MV_per_cm": 1.47, "shift_against_O_pm_per_percent_of_strain": -0.72}, "Hf": {"coordination": 6.6, "bond_A": 2.13, "bader_charge_e": 2.72, "mean_born_charge_e": 5.25, "shift_against_O_pm_per_MV_per_cm": 0.91, "shift_against_O_pm_per_percent_of_strain": -0.46}, "Zr": {"coordination": 6.2, "bond_A": 2.133, "bader_charge_e": 2.67, "mean_born_charge_e": 5.29, "shift_against_O_pm_per_MV_per_cm": 1.28, "shift_against_O_pm_per_percent_of_strain": 0.13}, "Ti": {"coordination": 4.9, "bond_A": 1.93, "bader_charge_e": 2.31, "mean_born_charge_e": 4.69, "shift_against_O_pm_per_MV_per_cm": 1.44, "shift_against_O_pm_per_percent_of_strain": 0.09}, "O": {"coordination": 3.1, "bond_A": 2.125, "bader_charge_e": -1.34, "mean_born_charge_e": -2.64}}, "largest_shear_stress_that_the_held_shape_leaves_GPa": 0.7, "anions'_mean_polar_shift_A": 0.215, "vacancies'_and_guest_anions'_sites": [{"what": "anion vacancy", "bonded_sites": ["Ti", "Ti", "Zr"], "nearest_dopant_A": 2.1, "nearest_vacancy_A": 5.2}, {"what": "anion vacancy", "bonded_sites": ["Hf", "La", "Zr", "Zr"], "nearest_dopant_A": 2.2, "nearest_vacancy_A": 5.2}], "effective_polar_frequency_per_cm": 277, "ions'_part_of_the_permittivity_33": {"linear": 25.8, "between fields of ±1 MV/cm": 25.9}, "with_the_ions_clamped": {"e33_C_per_m2": 0.45, "C33_GPa": 414}, "ions'_part_of_e33_C_per_m2": {"linear": -0.5, "between strains of ±0.5%": -0.5}}}, "tetragonal (P4₂/nmc)": {"mean_static_permittivity": {"r²SCAN+rVV10": 28.0, "r²SCAN": 29.2, "PBEsol": 29.6, "LDA": 29.1, "HSE06": 28.8}, "static_permittivity's_principal_values": {"r²SCAN+rVV10": [25.1, 27.8, 31.0], "r²SCAN": [26.0, 29.2, 32.3], "PBEsol": [26.6, 29.3, 33.0], "LDA": [25.1, 27.9, 34.3], "HSE06": [25.2, 28.5, 32.8]}, "mean_optical_permittivity": {"r²SCAN+rVV10": 4.9, "r²SCAN": 4.87, "PBEsol": 5.34, "LDA": 5.36, "HSE06": 4.54}, "Hill_bulk_and_shear_moduli_GPa": {"r²SCAN+rVV10": [194, 76]}, "gap_eV": {"r²SCAN+rVV10": 3.6, "r²SCAN": 3.63, "PBEsol": 3.19, "LDA": 3.17, "HSE06": 4.98}, "lattice_constants_A": {"r²SCAN+rVV10": [5.153, 5.205, 5.133], "r²SCAN": [5.166, 5.223, 5.147], "PBEsol": [5.143, 5.193, 5.125], "LDA": [5.101, 5.141, 5.083], "HSE06": [5.156, 5.214, 5.138]}, "share_of_Hf_and_Zr_with_eight_bonds_of_those_that_vacancies_allow": {"r²SCAN+rVV10": 0.36, "r²SCAN": 0.31, "PBEsol": 0.36, "LDA": 0.41, "HSE06": 0.36}, "what_explains_them_in_r²SCAN+rVV10": {"volume_per_cation_site_A3": 34.42, "density_g_per_cm3": 7.763, "by_element": {"La": {"coordination": 7.8, "bond_A": 2.441, "bader_charge_e": 2.16, "mean_born_charge_e": 4.24, "shift_against_O_pm_per_MV_per_cm": 0.86}, "Hf": {"coordination": 6.5, "bond_A": 2.131, "bader_charge_e": 2.72, "mean_born_charge_e": 5.22, "shift_against_O_pm_per_MV_per_cm": 0.89}, "Zr": {"coordination": 6.8, "bond_A": 2.157, "bader_charge_e": 2.69, "mean_born_charge_e": 5.38, "shift_against_O_pm_per_MV_per_cm": 1.04}, "Ti": {"coordination": 4.6, "bond_A": 1.902, "bader_charge_e": 2.32, "mean_born_charge_e": 5.12, "shift_against_O_pm_per_MV_per_cm": 1.11}, "O": {"coordination": 3.2, "bond_A": 2.142, "bader_charge_e": -1.35, "mean_born_charge_e": -2.66}}, "largest_shear_stress_that_the_held_shape_leaves_GPa": 1.4, "anions'_mean_tetragonal_shift_along_a_b_c_A": [0.13, 0.16, 0.0], "vacancies'_and_guest_anions'_sites": [{"what": "anion vacancy", "bonded_sites": ["Hf", "Hf", "Ti", "Zr"], "nearest_dopant_A": 2.4, "nearest_vacancy_A": 5.8}, {"what": "anion vacancy", "bonded_sites": ["Hf", "Zr", "Zr", "Zr"], "nearest_dopant_A": 4.2, "nearest_vacancy_A": 5.8}], "effective_polar_frequency_per_cm": 268, "ions'_part_of_the_permittivity_33": {"linear": 24.1, "between fields of ±1 MV/cm": 24.1}}}, "monoclinic (P2₁/c)": {"mean_static_permittivity": {"r²SCAN+rVV10": 21.8, "r²SCAN": 22.4, "PBEsol": 23.0, "LDA": 21.9, "HSE06": 21.5}, "static_permittivity's_principal_values": {"r²SCAN+rVV10": [17.7, 23.2, 24.3], "r²SCAN": [18.3, 23.9, 24.9], "PBEsol": [18.7, 24.1, 26.1], "LDA": [17.6, 22.5, 25.8], "HSE06": [18.0, 22.9, 23.8]}, "mean_optical_permittivity": {"r²SCAN+rVV10": 4.77, "r²SCAN": 4.73, "PBEsol": 5.17, "LDA": 5.2, "HSE06": 4.4}, "Hill_bulk_and_shear_moduli_GPa": {"r²SCAN+rVV10": [183, 80]}, "gap_eV": {"r²SCAN+rVV10": 3.32, "r²SCAN": 3.33, "PBEsol": 2.94, "LDA": 2.93, "HSE06": 4.7}, "lattice_constants_A": {"r²SCAN+rVV10": [5.341, 5.164, 5.213], "r²SCAN": [5.365, 5.183, 5.219], "PBEsol": [5.334, 5.162, 5.207], "LDA": [5.28, 5.117, 5.171], "HSE06": [5.36, 5.184, 5.207]}, "what_explains_them_in_r²SCAN+rVV10": {"angles_deg": [90.0, 90.0, 98.2], "volume_per_cation_site_A3": 35.58, "density_g_per_cm3": 7.511, "by_element": {"La": {"coordination": 6.4, "bond_A": 2.39, "bader_charge_e": 2.15, "mean_born_charge_e": 4.31, "shift_against_O_pm_per_MV_per_cm": 0.89}, "Hf": {"coordination": 6.5, "bond_A": 2.123, "bader_charge_e": 2.71, "mean_born_charge_e": 5.2, "shift_against_O_pm_per_MV_per_cm": 0.68}, "Zr": {"coordination": 6.4, "bond_A": 2.138, "bader_charge_e": 2.67, "mean_born_charge_e": 5.23, "shift_against_O_pm_per_MV_per_cm": 0.67}, "Ti": {"coordination": 5.3, "bond_A": 1.968, "bader_charge_e": 2.33, "mean_born_charge_e": 5.07, "shift_against_O_pm_per_MV_per_cm": 0.88}, "O": {"coordination": 3.2, "bond_A": 2.129, "bader_charge_e": -1.34, "mean_born_charge_e": -2.63}}, "largest_shear_stress_that_the_held_shape_leaves_GPa": 1.1, "vacancies'_and_guest_anions'_sites": [{"what": "anion vacancy", "bonded_sites": ["Hf", "La", "Ti"], "nearest_dopant_A": 2.0, "nearest_vacancy_A": 8.6}, {"what": "anion vacancy", "bonded_sites": ["Hf", "La", "Zr"], "nearest_dopant_A": 2.1, "nearest_vacancy_A": 8.6}], "effective_polar_frequency_per_cm": 308, "ions'_part_of_the_permittivity_33": {"linear": 18.3, "between fields of ±1 MV/cm": 18.3}}}}, "changes": {"from": "Hf0.5Zr0.5O2, stress-free", "the polar phase's mean static permittivity": {"r²SCAN+rVV10": 3.2, "r²SCAN": 2.5, "PBEsol": 3.1, "LDA": 3.6, "HSE06": 2.3, "methods_agree_on_the_sign": "yes"}, "the polar phase's e33, in C/m²": {"r²SCAN+rVV10": 1.47, "r²SCAN": 1.08, "PBEsol": 1.42, "LDA": 1.74, "HSE06": 0.89, "methods_agree_on_the_sign": "yes"}, "the polar phase's d33 with its plane clamped, in pm/V": {"r²SCAN+rVV10": 3.71, "r²SCAN": 2.58, "PBEsol": 3.78, "LDA": 4.61, "HSE06": 1.91, "methods_agree_on_the_sign": "yes"}, "the tetragonal phase's mean static permittivity": {"r²SCAN+rVV10": -32.2, "r²SCAN": -48.1, "PBEsol": -33.8, "LDA": -17.1, "HSE06": -34.1, "methods_agree_on_the_sign": "yes"}, "the monoclinic phase's mean static permittivity": {"r²SCAN+rVV10": 3.3, "r²SCAN": 3.6, "PBEsol": 3.6, "LDA": 3.4, "HSE06": 3.4, "methods_agree_on_the_sign": "yes"}}, "r²SCAN+rVV10_structure_of_the_polar_phase": {"cell_A": [[10.546, 0.0, 0.0], [0.0, 10.257, 0.0], [0.0, 0.0, 10.29]], "fractional_positions": {"La": "0.0024 0.9931 0.9891; 0.5030 0.5085 0.4909; 0.5025 0.2444 0.2420; 0.2580 0.5156 0.7569", "Hf": "0.9887 0.9927 0.5078; 0.0164 0.7551 0.2640; 0.9864 0.4818 0.5009; 0.0208 0.2571 0.7528; 0.7370 0.7607 0.5046; 0.7363 0.2502 0.4961; 0.5165 0.7641 0.2449; 0.4910 0.4963 0.0017; 0.5166 0.2664 0.7485; 0.2689 0.9864 0.2599; 0.2312 0.7542 0.0131; 0.2322 0.7640 0.5093; 0.2370 0.2686 0.0076", "Zr": "0.9701 0.7194 0.7307; 0.9796 0.4942 0.0138; 0.0215 0.2533 0.2538; 0.7622 0.9982 0.7433; 0.7741 0.9876 0.2540; 0.7417 0.7625 0.0158; 0.7663 0.4849 0.2574; 0.7346 0.2534 0.9987; 0.4668 0.9941 0.9850; 0.4936 0.9907 0.5011; 0.2590 0.0158 0.7266; 0.2586 0.5006 0.2467; 0.2403 0.2668 0.4992", "Ti": "0.7764 0.4551 0.7472; 0.5102 0.7639 0.7363", "O": "0.8470 0.8503 0.8653; 0.8812 0.8563 0.6196; 0.8712 0.8525 0.3798; 0.8854 0.8455 0.1312; 0.8736 0.5866 0.8469; 0.8425 0.5965 0.6032; 0.9258 0.5932 0.3418; 0.8220 0.5981 0.0932; 0.8665 0.3438 0.8695; 0.8854 0.3519 0.6293; 0.8737 0.3510 0.3811; 0.8869 0.3598 0.1293; 0.9293 0.0895 0.7997; 0.8238 0.0885 0.5681; 0.9441 0.0867 0.3303; 0.8212 0.1002 0.0847; 0.5917 0.8624 0.8705; 0.6372 0.8999 0.6201; 0.6223 0.8771 0.3790; 0.6399 0.8951 0.1269; 0.6113 0.6622 0.6346; 0.6704 0.6401 0.3546; 0.5804 0.6580 0.0776; 0.6286 0.4158 0.8630; 0.6521 0.3815 0.6298; 0.6385 0.3794 0.3693; 0.6389 0.3954 0.1119; 0.6826 0.1612 0.8152; 0.5683 0.1604 0.5701; 0.6902 0.1359 0.3375; 0.5708 0.1496 0.0379; 0.2929 0.8998 0.8911; 0.3913 0.8692 0.6414; 0.3655 0.8398 0.3829; 0.3873 0.8537 0.1219; 0.4502 0.6331 0.8396; 0.3422 0.6297 0.5854; 0.4261 0.5985 0.2839; 0.3162 0.5897 0.0481; 0.3845 0.3570 0.8792; 0.3818 0.3461 0.6262; 0.3511 0.3732 0.3734; 0.3740 0.3737 0.1163; 0.4308 0.0945 0.8094; 0.3240 0.0897 0.5536; 0.4406 0.0510 0.3197; 0.3245 0.1031 0.0882; 0.1270 0.8850 0.6428; 0.1181 0.8953 0.3860; 0.1430 0.8780 0.1407; 0.1188 0.6990 0.8581; 0.0848 0.6360 0.5916; 0.1757 0.6563 0.3460; 0.0745 0.6438 0.1049; 0.1048 0.3907 0.8848; 0.1253 0.3816 0.6226; 0.1133 0.3910 0.3758; 0.1331 0.3967 0.1282; 0.1752 0.1550 0.8412; 0.0867 0.1420 0.5912; 0.1925 0.1565 0.3265; 0.0807 0.1697 0.0853"}}, "notes_on_the_results": {"doubts": ["In LDA the polar cell lies 29% of the way from the pure phase to the tetragonal phase, so its piezoelectric constants can be far from an undistorted one's.", "The methods disagree widely on the polar phase's e33, in C/m²: from -0.46 to 0.13.", "In every method the tetragonal cell has distorted with the cell's own period, and only 31 to 41% of the Hf and Zr that could have eight bonds keep them. That can halve its permittivity."]}, "run_times": ["one phase's search with PET-MAD, and its r²SCAN+rVV10 relaxations in our DFT code, 6 runs (94 atoms): 994 to 3,882 s each on 8 vCPUs (AMD EPYC, Intel Xeon).", "r²SCAN+rVV10 relaxations and responses to fields and strains, for 3 phases, in our DFT code (94 atoms): 9,543 s on 16 vCPUs (Intel Xeon).", "the phases relaxed again in r²SCAN, in our DFT code, with steps from PET-MAD (94 atoms): 131 s on 8 vCPUs (AMD EPYC).", "r²SCAN relaxations and responses to fields and strains, for 3 phases, in our DFT code (94 atoms): 3,230 s on 16 vCPUs (AMD EPYC).", "the phases relaxed again in PBEsol, in our DFT code, with steps from PET-MAD (94 atoms): 146 s on 8 vCPUs (Intel Xeon).", "PBEsol relaxations and responses to fields and strains, for 3 phases, in our DFT code (94 atoms): 1,790 s on 16 vCPUs (Intel Xeon 6975P-C).", "the phases relaxed again in LDA, in our DFT code, with steps from PET-MAD (94 atoms): 215 s on 8 vCPUs (Intel Xeon).", "LDA relaxations and responses to fields and strains, for 3 phases, in our DFT code (94 atoms): 3,379 s on 16 vCPUs (Intel Xeon).", "HSE06 relaxations and responses to fields and strains, for 3 phases, in our DFT code (94 atoms): 499 s on one H100."]}